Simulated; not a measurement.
{"formula": "ScInS3", "space_group": "Cmc2_1", "property": "Seebeck coefficient against doping and temperature", "of": {"carriers": "electrons"}, "method": {"name": "Boltzmann equation at a constant relaxation time, on r²SCAN's bands with spin–orbit coupling and without rVV10", "program": "The DFT code and BoltzTraP2 26.3.1", "known_error": "In our only tests with gaps over 1 eV in r²SCAN, on three oxides and TiCoSb, whose gaps reach 2.2 eV, it fell short of all 14 measured coefficients, typically by a third. Our checks add no k-points between the lines that a note describes, so a value can occasionally be off by several times what they show, above all where many bands cross near an edge, as in a supercell."}, "notes": ["Each mass is that of one parabolic band with as many electrons and the same conductivity or Seebeck coefficient.", "The values without an axis are for grains of all orientations side by side.", "While one sign of carrier conducts, the coefficient depends on how the relaxation time changes with energy, and not on its length. The second set of values has scattering in proportion to the density of states, which in doped crystals missed measurements by more, nearly always falling short, and sometimes had the wrong sign.", "The highest power factor is sought among the dopings of 10¹⁷ to 10²¹ per cm³ that give the coefficient the carriers' own sign, and leave the Fermi level within 0.5 eV of the gap.", "Doping only moves the Fermi level in the static crystal's bands, which is crude at 10²¹ per cm³. Phonon drag and polarons are left out, and whether the crystal can be so doped or so heated isn't calculated.", "The remaining notes are on the crystal's structure and ground state.", "The gap in r²SCAN+rVV10 is typically 20 to 30% too narrow, by our tests."], "structure": {"cell": {"a": 3.87, "b": 19.009, "c": 6.332}, "sites": [["Sc", "4a", 0, 0.1698, 0], ["In", "4a", 0, 0.3897, 0.0615], ["S", "4a", 0, 0.0602, 0.7466], ["S", "4a", 0, 0.2738, 0.2669], ["S", "4a", 0, 0.3924, 0.682]], "relaxed_in": "r²SCAN+rVV10", "starting_structure": "a calculated one from the Alexandria database"}, "values": {"net_doping_per_cm3": [1e+18, 1e+19, 1e+20, 1e+21], "seebeck_coefficient_microvolt_per_K": {"300 K": [-637, -440, -255, -93], "600 K": [-732, -533, -336, -148], "900 K": [-770, -572, -374, -178]}, "seebeck_coefficient_with_scattering_by_density_of_states_microvolt_per_K": {"300 K": [-540, -344, -162, -64], "600 K": [-657, -460, -267, -100], "900 K": [-714, -515, -319, -133]}, "seebeck_coefficient_by_axis_microvolt_per_K": {"a": {"300 K": [-602, -405, -221, -90], "600 K": [-718, -520, -326, -151], "900 K": [-769, -570, -373, -183]}, "b": {"300 K": [-595, -397, -208, -56], "600 K": [-677, -479, -282, -95], "900 K": [-722, -524, -326, -134]}, "c": {"300 K": [-701, -503, -305, -98], "600 K": [-749, -550, -351, -148], "900 K": [-775, -576, -378, -177]}}, "conductivity_over_relaxation_time_1e18_per_ohm_m_s": {"300 K": [0.024, 0.24, 2.4, 23], "600 K": [0.021, 0.21, 2.1, 20], "900 K": [0.018, 0.18, 1.8, 16]}, "conductivity_over_relaxation_time_by_axis_1e18_per_ohm_m_s": {"a": {"300 K": [0.04, 0.4, 3.7, 27], "600 K": [0.03, 0.3, 2.9, 25], "900 K": [0.024, 0.24, 2.4, 22]}, "b": {"300 K": [0.0048, 0.048, 0.45, 2.6], "600 K": [0.0029, 0.029, 0.28, 1.9], "900 K": [0.0019, 0.019, 0.19, 1.4]}, "c": {"300 K": [0.026, 0.26, 2.9, 38], "600 K": [0.032, 0.32, 3.2, 32], "900 K": [0.028, 0.28, 2.8, 26]}}, "undoped_seebeck_coefficient_microvolt_per_K": {"900 K": 264}, "undoped_seebeck_coefficient_with_scattering_by_density_of_states_microvolt_per_K": {"900 K": 951}, "undoped_seebeck_coefficient_by_axis_microvolt_per_K": {"a": {"900 K": -154}, "b": {"900 K": 1124}, "c": {"900 K": -320}}, "undoped_conductivity_over_relaxation_time_1e18_per_ohm_m_s": {"900 K": 4.1e-05}, "undoped_conductivity_over_relaxation_time_by_axis_1e18_per_ohm_m_s": {"a": {"900 K": 3.8e-05}, "b": {"900 K": 4.6e-05}, "c": {"900 K": 4e-05}}, "undoped_carriers_of_each_sign_per_cm3": {"900 K": 850000000000000.0}, "fermi_level_above_the_conduction_band_bottom_eV": {"300 K": [-0.12, -0.06, 0.01, 0.11], "600 K": [-0.3, -0.18, -0.06, 0.09], "900 K": [-0.51, -0.33, -0.15, 0.05]}, "conductivity_mass_in_electron_masses": {"300 K": [1.2, 1.2, 1.2, 1.3], "600 K": [1.3, 1.3, 1.3, 1.4], "900 K": [1.6, 1.6, 1.6, 1.7]}, "seebeck_mass_in_electron_masses": {"300 K": [3.0, 3.1, 3.3, 3.3], "600 K": [3.2, 3.2, 3.2, 3.0], "900 K": [2.8, 2.8, 2.8, 2.6]}, "highest_power_factor_over_relaxation_time_1e10_W_per_m_K2_s": {"300 K": 23, "600 K": 44, "900 K": 52}, "doping_at_that_power_factor_per_cm3": {"300 K": 5e+20, "600 K": 7e+20, "900 K": 9e+20}, "seebeck_coefficient_at_that_power_factor_microvolt_per_K": {"300 K": -144, "600 K": -172, "900 K": -185}, "gap_of_these_bands_eV": 1.99}, "ground_state": {"method": "r²SCAN+rVV10", "program": "dft", "energy_above_hull_meV_per_atom": 52, "magnetic_order": "none"}, "notes_on_the_results": {"notes": ["The bands have a gap of 1.99 eV, against a gap of 1.99 eV without spin–orbit coupling.", "Within 0.3 eV of their bottom, the conduction bands have minima at the zone-boundary point k = (0, 1, 0) (one valley), at the zone-boundary point k = (0.5, 0.5, 0.5) (one valley, shared by 2 bands, 0.06 eV higher) and at Γ (one valley, 0.09 eV higher). Here k is in the reciprocal axes of the conventional cell. Valleys with a barrier of under 15 meV between them count as one. Where two bands cross, the interpolation can make the crossing look like a valley.", "The sums count the calculated bands' states within 1.2 eV of the band edges, with BoltzTraP2's limit on the Fermi function's argument (fd._FD_XMAX) set to 60. For the second set, our script finds the mean squared velocity at each energy in bins of 0.005 meV, on up to eight randomly shifted k-meshes.", "BoltzTraP2 interpolated the bands from 422 k-points that symmetry leaves distinct, and misses further points near the edges by about 1 meV. The crystal's lattice planes lie up to 9.5 Å apart, so each k-point near a band edge was put on a line of 16 across the zone, at right angles to those planes. As a check, the sums were repeated with lines of half as many, and with a Fourier series that is smoother from one line to the next, each time with other random shifts. That changes the given tables of Seebeck coefficients and conductivities by 2% or less, with a coefficient's size taken as at least 86 μV/K and at most 500.", "The undoped values hang on the gap, and the coefficient above all on the assumption that electrons and holes have the same relaxation time. At 900 K they hold only for a perfect crystal, since a real one's defects can outnumber so few carriers. At 300 and 600 K so few carriers cross the gap that they aren't given."]}, "run_times": {"this_property": ["r²SCAN single point, 2 runs (10 atoms): 6 s (36 k-points) and 12 s (200 k-points) on 4 vCPUs (AMD EPYC).", "r²SCAN single point with band energies, 2 runs (10 atoms, 36 k-points): 6 s (bands at 14 k-points) and 23 s (bands at 62 k-points) on 4 vCPUs (AMD EPYC).", "r²SCAN+SOC single point with band energies, 4 runs (10 atoms, 36 k-points): from 21 s (bands at 42 k-points) to 2.9 min (bands at 232 k-points) on 16 vCPUs, summing to 4.9 min.", "BoltzTraP2, band interpolation and Boltzmann transport, 3 runs (10 atoms, 26 bands): from 31 s to 36 s (both of those: 422 irreducible k-points) on 4 vCPUs (AMD EPYC), summing to 1.7 min.", "BoltzTraP2, band interpolation and search for valleys (10 atoms, 26 bands, 196 irreducible k-points): 3 s on 4 vCPUs (AMD EPYC).", "Together these used 88 vCPU-minutes."]}}